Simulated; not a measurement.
{"formula": "Ho(TeO3)Cl", "space_group": "Pnma", "property": "infrared spectrum", "method": {"name": "r²SCAN, from the harmonic vibrations at Γ and the Born charges", "program": "our DFT code", "known_error": "In our tests of r²SCAN on 200 measured infrared and Raman lines of 41 crystals, half of the frequencies were within 1.6% and nine in ten within 7%, soft ones worst, but no intensity was compared with a measurement; none of those tests used our PAW files with 4f in the core."}, "notes": ["By symmetry, the optical modes are 11Ag + 7B1g + 11B2g + 7B3g, seen in Raman spectra alone; 10B1u + 6B2u + 10B3u, seen in infrared spectra alone; and 7Au, seen in neither.", "Only a few kinds of bond are examined in naming a mode's motion, so it may also stretch others.", "The lines are at their harmonic, transverse frequencies. Stability away from Γ wasn't calculated. Intensities are areas, averaged over directions and for a mole of the formula as it's written. A relative one has the largest as 100, and is null where symmetry forbids the line. Brackets give the direction of the field that is absorbed. Only the main shares of the kinetic energy are given.", "The values leave out spin–orbit coupling.", "The remaining notes are on the crystal's structure and ground state.", "Ho is calculated as trivalent, with its 4f electrons held in the core, so their moment and levels are left out. Its PAW file is pslibrary's, regenerated with an added f projector that was set by agreement with VASP.", "The gap in r²SCAN is usually too narrow, but the 4f levels that are left out, above all Pr's and Tb's, can really lie inside a wide gap, and make the real one narrower still.", "The ground state's values with spin–orbit coupling are our DFT code's without it, plus the changes that VASP finds in r²SCAN, since our DFT code can't add it with our PAW files that hold 4f electrons in the core."], "caution": "Some of these results are doubtful; see the notes after them.", "structure": {"cell": {"a": 7.381, "b": 6.936, "c": 9.04}, "sites": [["Ho", "4c", 0.0914, 0.25, 0.0362], ["Te", "4c", 0.1857, 0.25, 0.6306], ["Cl", "4c", 0.4239, 0.25, 0.1904], ["O", "4c", 0.2407, 0.25, 0.8299], ["O", "8d", 0.143, 0.5663, 0.0667]], "relaxed_in": "r²SCAN", "starting_structure": "a measured one from the Crystallography Open Database"}, "values": {"infrared_active_lines": 26, "strongest_line_cm-1": 657, "its_intensity_km_per_mol": 947, "total_intensity_km_per_mol": 3502, "highest_polar_longitudinal_frequency_cm-1": 851, "lines": [{"frequency_cm-1": 31, "symmetry": "Au", "relative_intensity": null, "raman_active": false, "kinetic_energy": "Te 53%, Ho 30%", "motion": "shifts TeO₃ groups"}, {"frequency_cm-1": 59, "symmetry": "Ag", "relative_intensity": null, "raman_active": true, "kinetic_energy": "Te 65%, O 19%", "motion": "shifts TeO₃ groups"}, {"frequency_cm-1": 59, "symmetry": "B2g", "relative_intensity": null, "raman_active": true, "kinetic_energy": "Te 39%, Ho 37%"}, {"frequency_cm-1": 59, "symmetry": "B1u (∥ c)", "relative_intensity": 0, "raman_active": false, "kinetic_energy": "Ho 52%, Te 28%, O 16%"}, {"frequency_cm-1": 65, "symmetry": "B2u (∥ b)", "relative_intensity": 0, "raman_active": false, "kinetic_energy": "O 50%, Cl 47%"}, {"frequency_cm-1": 68, "symmetry": "B3g", "relative_intensity": null, "raman_active": true, "kinetic_energy": "Cl 52%, Te 36%"}, {"frequency_cm-1": 73, "symmetry": "Au", "relative_intensity": null, "raman_active": false, "kinetic_energy": "Cl 77%, Ho 17%"}, {"frequency_cm-1": 74, "symmetry": "B3u (∥ a)", "relative_intensity": 2, "raman_active": false, "kinetic_energy": "Te 52%, Ho 21%, Cl 19%"}, {"frequency_cm-1": 77, "symmetry": "B1g", "relative_intensity": null, "raman_active": true, "kinetic_energy": "Te 58%, Ho 20%"}, {"frequency_cm-1": 81, "symmetry": "B1g", "relative_intensity": null, "raman_active": true, "kinetic_energy": "Cl 88%"}, {"frequency_cm-1": 84, "symmetry": "B2u (∥ b)", "relative_intensity": 8, "raman_active": false, "kinetic_energy": "O 49%, Cl 33%, Te 18%", "motion": "turns TeO₃ groups"}, {"frequency_cm-1": 88, "symmetry": "B3g", "relative_intensity": null, "raman_active": true, "kinetic_energy": "Cl 33%, Te 29%, O 21%"}, {"frequency_cm-1": 89, "symmetry": "Ag", "relative_intensity": null, "raman_active": true, "kinetic_energy": "Ho 63%, Cl 25%"}, {"frequency_cm-1": 95, "symmetry": "Ag", "relative_intensity": null, "raman_active": true, "kinetic_energy": "Cl 71%"}, {"frequency_cm-1": 96, "symmetry": "B3u (∥ a)", "relative_intensity": 0, "raman_active": false, "kinetic_energy": "Cl 73%, Te 20%"}, {"frequency_cm-1": 98, "symmetry": "B2g", "relative_intensity": null, "raman_active": true, "kinetic_energy": "Ho 33%, O 31%, Te 28%"}, {"frequency_cm-1": 98, "symmetry": "B1u (∥ c)", "relative_intensity": 0, "raman_active": false, "kinetic_energy": "Te 38%, O 30%, Ho 23%"}, {"frequency_cm-1": 113, "symmetry": "B3g", "relative_intensity": null, "raman_active": true, "kinetic_energy": "O 80%", "motion": "turns TeO₃ groups"}, {"frequency_cm-1": 113, "symmetry": "B2g", "relative_intensity": null, "raman_active": true, "kinetic_energy": "Ho 65%, Te 22%"}, {"frequency_cm-1": 128, "symmetry": "B2g", "relative_intensity": null, "raman_active": true, "kinetic_energy": "Cl 73%, Ho 18%"}, {"frequency_cm-1": 129, "symmetry": "B1u (∥ c)", "relative_intensity": 2, "raman_active": false, "kinetic_energy": "Cl 83%"}, {"frequency_cm-1": 134, "symmetry": "Au", "relative_intensity": null, "raman_active": false, "kinetic_energy": "Ho 39%, Te 26%, O 22%"}, {"frequency_cm-1": 139, "symmetry": "Ag", "relative_intensity": null, "raman_active": true, "kinetic_energy": "Ho 88%"}, {"frequency_cm-1": 140, "symmetry": "B3u (∥ a)", "relative_intensity": 0, "raman_active": false, "kinetic_energy": "Ho 78%"}, {"frequency_cm-1": 149, "symmetry": "B2u (∥ b)", "relative_intensity": 5, "raman_active": false, "kinetic_energy": "Ho 49%, Te 32%"}, {"frequency_cm-1": 149, "symmetry": "B1g", "relative_intensity": null, "raman_active": true, "kinetic_energy": "O 94%", "motion": "turns TeO₃ groups"}, {"frequency_cm-1": 168, "symmetry": "B2g", "relative_intensity": null, "raman_active": true, "kinetic_energy": "Te 43%, O 28%, Ho 28%"}, {"frequency_cm-1": 176, "symmetry": "Ag", "relative_intensity": null, "raman_active": true, "kinetic_energy": "Te 65%", "motion": "shifts TeO₃ groups"}, {"frequency_cm-1": 178, "symmetry": "B1g", "relative_intensity": null, "raman_active": true, "kinetic_energy": "Ho 72%, O 18%"}, {"frequency_cm-1": 186, "symmetry": "B3u (∥ a)", "relative_intensity": 11, "raman_active": false, "kinetic_energy": "Ho 40%, Te 26%, Cl 23%"}, {"frequency_cm-1": 191, "symmetry": "B3g", "relative_intensity": null, "raman_active": true, "kinetic_energy": "Ho 76%"}, {"frequency_cm-1": 196, "symmetry": "B1u (∥ c)", "relative_intensity": 14, "raman_active": false, "kinetic_energy": "Cl 37%, Ho 35%, Te 23%"}, {"frequency_cm-1": 197, "symmetry": "Au", "relative_intensity": null, "raman_active": false, "kinetic_energy": "O 93%", "motion": "turns TeO₃ groups"}, {"frequency_cm-1": 205, "symmetry": "Ag", "relative_intensity": null, "raman_active": true, "kinetic_energy": "Cl 85%"}, {"frequency_cm-1": 207, "symmetry": "B3u (∥ a)", "relative_intensity": 1, "raman_active": false, "kinetic_energy": "Cl 70%, Te 20%"}, {"frequency_cm-1": 212, "symmetry": "B1u (∥ c)", "relative_intensity": 15, "raman_active": false, "kinetic_energy": "Ho 29%, Cl 27%, O 26%"}, {"frequency_cm-1": 218, "symmetry": "B2g", "relative_intensity": null, "raman_active": true, "kinetic_energy": "O 45%, Cl 30%, Te 20%"}, {"frequency_cm-1": 222, "symmetry": "B2g", "relative_intensity": null, "raman_active": true, "kinetic_energy": "Cl 66%"}, {"frequency_cm-1": 236, "symmetry": "Ag", "relative_intensity": null, "raman_active": true, "kinetic_energy": "O 90%", "motion": "turns TeO₃ groups"}, {"frequency_cm-1": 238, "symmetry": "B1u (∥ c)", "relative_intensity": 4, "raman_active": false, "kinetic_energy": "O 46%, Cl 28%"}, {"frequency_cm-1": 248, "symmetry": "Au", "relative_intensity": null, "raman_active": false, "kinetic_energy": "O 83%", "motion": "bends TeO₃ groups"}, {"frequency_cm-1": 252, "symmetry": "B3u (∥ a)", "relative_intensity": 2, "raman_active": false, "kinetic_energy": "O 93%", "motion": "turns TeO₃ groups"}, {"frequency_cm-1": 271, "symmetry": "B1g", "relative_intensity": null, "raman_active": true, "kinetic_energy": "O 82%", "motion": "bends TeO₃ groups"}, {"frequency_cm-1": 273, "symmetry": "B3g", "relative_intensity": null, "raman_active": true, "kinetic_energy": "O 92%", "motion": "bends TeO₃ groups"}, {"frequency_cm-1": 300, "symmetry": "B2u (∥ b)", "relative_intensity": 0, "raman_active": false, "kinetic_energy": "O 94%", "motion": "bends TeO₃ groups"}, {"frequency_cm-1": 308, "symmetry": "B2u (∥ b)", "relative_intensity": 22, "raman_active": false, "kinetic_energy": "O 91%", "motion": "turns TeO₃ groups"}, {"frequency_cm-1": 314, "symmetry": "Au", "relative_intensity": null, "raman_active": false, "kinetic_energy": "O 95%", "motion": "turns TeO₃ groups"}, {"frequency_cm-1": 336, "symmetry": "B1g", "relative_intensity": null, "raman_active": true, "kinetic_energy": "O 98%", "motion": "turns TeO₃ groups"}, {"frequency_cm-1": 339, "symmetry": "B3g", "relative_intensity": null, "raman_active": true, "kinetic_energy": "O 98%", "motion": "turns TeO₃ groups"}, {"frequency_cm-1": 372, "symmetry": "Ag", "relative_intensity": null, "raman_active": true, "kinetic_energy": "O 80%, Te 16%", "motion": "bends TeO₃ groups"}, {"frequency_cm-1": 380, "symmetry": "B3u (∥ a)", "relative_intensity": 29, "raman_active": false, "kinetic_energy": "O 77%, Te 17%", "motion": "bends TeO₃ groups"}, {"frequency_cm-1": 395, "symmetry": "B1u (∥ c)", "relative_intensity": 0, "raman_active": false, "kinetic_energy": "O 85%", "motion": "bends TeO₃ groups"}, {"frequency_cm-1": 400, "symmetry": "B2g", "relative_intensity": null, "raman_active": true, "kinetic_energy": "O 86%", "motion": "bends TeO₃ groups"}, {"frequency_cm-1": 464, "symmetry": "Ag", "relative_intensity": null, "raman_active": true, "kinetic_energy": "O 94%", "motion": "bends TeO₃ groups"}, {"frequency_cm-1": 477, "symmetry": "B2g", "relative_intensity": null, "raman_active": true, "kinetic_energy": "O 93%", "motion": "bends TeO₃ groups"}, {"frequency_cm-1": 489, "symmetry": "B3u (∥ a)", "relative_intensity": 20, "raman_active": false, "kinetic_energy": "O 90%", "motion": "bends TeO₃ groups"}, {"frequency_cm-1": 495, "symmetry": "B1u (∥ c)", "relative_intensity": 6, "raman_active": false, "kinetic_energy": "O 90%", "motion": "bends TeO₃ groups"}, {"frequency_cm-1": 657, "symmetry": "B2u (∥ b)", "relative_intensity": 100, "raman_active": false, "kinetic_energy": "O 91%", "motion": "stretches Te–O antisymmetrically"}, {"frequency_cm-1": 657, "symmetry": "Au", "relative_intensity": null, "raman_active": false, "kinetic_energy": "O 91%", "motion": "stretches Te–O antisymmetrically"}, {"frequency_cm-1": 705, "symmetry": "B3g", "relative_intensity": null, "raman_active": true, "kinetic_energy": "O 93%", "motion": "stretches Te–O antisymmetrically"}, {"frequency_cm-1": 707, "symmetry": "B1g", "relative_intensity": null, "raman_active": true, "kinetic_energy": "O 93%", "motion": "stretches Te–O antisymmetrically"}, {"frequency_cm-1": 713, "symmetry": "B1u (∥ c)", "relative_intensity": 83, "raman_active": false, "kinetic_energy": "O 91%", "motion": "stretches Te–O antisymmetrically"}, {"frequency_cm-1": 738, "symmetry": "Ag", "relative_intensity": null, "raman_active": true, "kinetic_energy": "O 91%", "motion": "stretches Te–O antisymmetrically"}, {"frequency_cm-1": 764, "symmetry": "B3u (∥ a)", "relative_intensity": 15, "raman_active": false, "kinetic_energy": "O 93%", "motion": "stretches Te–O antisymmetrically"}, {"frequency_cm-1": 807, "symmetry": "B3u (∥ a)", "relative_intensity": 6, "raman_active": false, "kinetic_energy": "O 95%", "motion": "stretches Te–O symmetrically"}, {"frequency_cm-1": 813, "symmetry": "B2g", "relative_intensity": null, "raman_active": true, "kinetic_energy": "O 91%", "motion": "stretches Te–O antisymmetrically"}, {"frequency_cm-1": 820, "symmetry": "B1u (∥ c)", "relative_intensity": 21, "raman_active": false, "kinetic_energy": "O 94%", "motion": "stretches Te–O symmetrically"}, {"frequency_cm-1": 821, "symmetry": "B2g", "relative_intensity": null, "raman_active": true, "kinetic_energy": "O 95%", "motion": "stretches Te–O symmetrically"}, {"frequency_cm-1": 833, "symmetry": "Ag", "relative_intensity": null, "raman_active": true, "kinetic_energy": "O 95%", "motion": "stretches Te–O symmetrically"}]}, "ground_state": {"method": "r²SCAN", "program": "our DFT code", "energy_above_hull_meV_per_atom": 0, "magnetic_order_without_4f_moments": "none"}, "notes_on_the_results": {"notes": ["The second strongest line, at 713 cm⁻¹, is 83% as strong as the strongest, so a small error could make them change places.", "The Born charges, as means over directions and each element's atoms, are 4.09 for Ho, 3.21 for Te, −1.36 for Cl and −1.98 for O. A line's dipole needn't follow from the mean Born charges, since their principal values run from 2.53 to 3.82 for Te, from −1.98 to −1.05 for Cl and from −3.69 to −0.86 for O."]}, "run_times": {"this_property": ["Our DFT code, r²SCAN DFPT Γ-point phonons, permittivity and Born charges with their ground state (24 atoms, 24 k-points, 96-point k-mesh for the field's response in a reduced basis): 11 min on 16 vCPUs (AMD EPYC)."]}}